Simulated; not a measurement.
{"material": "amorphous Zn₀.₉Ga₀.₁O₁.₀₅ on 4H-SiC", "family": "amorphous insulators on GaN and silicon carbide", "design": {"channel": "4H-SiC", "host": "Zn", "guest": "Ga", "share": 0.1, "nitrogen": 0}, "what": "one periodic stack of amorphous Zn₀.₉Ga₀.₁O₁.₀₅ and 4H-SiC(0001), with two interfaces", "formula": "Ga6Zn57C120H24O78Si120", "method": "Quenched from the melt with the learned potential PET-MAD, and partly relaxed in r²SCAN with the channel's inner planes held. The barriers use this stack's line-up, HSE06 edges for the channel, and dielectric-dependent PBE0 edges for the vibrating glass. The channel is two mirrored halves, whose backs are capped with hydrogen and face each other across a gap.", "check_against_measurements": {"summary": "Barriers for holes were compared with 18 photoemission values from three groups, mostly of simple oxides on GaN. A change of insulator within one group's values was 0.63 eV off, against 1.03 eV for predicting no change, but among the metal oxides alone it was hardly better than predicting no change. Barriers for electrons failed the same check (1.6 eV off, no better than no change), and oxynitrides, the interface's own dipole and the other properties are unchecked.", "properties": {"barrier for holes": {"bar": "missed, with an error in a change of 0.63 eV, where 0.5 was allowed and predicting no change gives 1.03", "least_change_taken_as_resolved": "0.65 eV"}}, "failed": {"barrier for electrons": "an error in a change of 1.63 eV, against a bar of 0.50 and 1.60 for predicting no change"}}, "known_limit": "Against 12 measured cases on GaN and SiC, ten of this method's conduction edges were within about 0.8 eV, as often high as low. MgO's was about 3 eV too low, and that of an oxide of Al and Ti 1.5 eV too high. So a change in the barrier for electrons between insulators was no better than predicting none.", "caveats": ["By our own rule, a cell is partly crystallised if its cations' strongest Bragg peak is over half a perfect crystal's. Glassy ones have 0.15 to 0.4 of it, and some lie between.", "The hybrid's gaps of these glasses can miss those of real films by about 2 eV either way. Silica's is 9.9 eV against a measured 8.9 (Afanas'ev and Stesmans, 2000), and MgO's barriers on GaN are 2.3 eV for holes and 0.1 for electrons, against a measured 1.2 and 2.8 (Supardan and colleagues, 2019)."], "quench_ps": 14.4, "partly_crystallised": false, "strongest_bragg_peak_of_the_cations": 0.224, "barriers_ev": {"electrons": -1.509, "holes": 1.356}, "r2scan_gap_at_one_k_point_ev": 1.657, "largest_force_left_ev_angstrom": 0.126, "structure_from_learned_potential": {"lattice_angstrom": [[9.228, 5.328, 0.0], [-9.228, 5.328, 0.0], [0.0, 0.0, 48.037]], "sites_fractional": [["Si", 0.9941, 0.4963, 0.5695], ["Si", 0.1685, 0.8345, 0.5701], ["Si", 0.0008, 0.9983, 0.5724], ["Si", 0.1647, 0.3356, 0.5715], ["Si", 0.3337, 0.6677, 0.5712], ["Si", 0.3308, 0.1645, 0.5705], ["Si", 0.4957, 0.5005, 0.5694], ["Si", 0.6669, 0.8337, 0.5702], ["Si", 0.5002, 0.0015, 0.5722], ["Si", 0.6623, 0.3343, 0.5697], ["Si", 0.8327, 0.6668, 0.5692], ["Si", 0.8304, 0.1628, 0.571], ["C", 0.1647, 0.6644, 0.558], ["C", 0.3344, 0.0005, 0.5575], ["C", 0.1647, 0.1677, 0.5586], ["C", 0.33, 0.5005, 0.5572], ["C", 0.4993, 0.8344, 0.5581], ["C", 0.4963, 0.333, 0.5572], ["C", 0.665, 0.666, 0.5571], ["C", 0.8347, 0.9993, 0.5579], ["C", 0.6654, 0.1675, 0.5579], ["C", 0.8305, 0.4989, 0.5567], ["C", 0.0007, 0.8337, 0.5573], ["C", 0.9976, 0.3313, 0.5579], ["Si", 0.1664, 0.6662, 0.5183], ["Si", 0.3338, 0.0002, 0.5183], ["Si", 0.166, 0.1668, 0.5187], ["Si", 0.3325, 0.5, 0.5181], ["Si", 0.4997, 0.8337, 0.5185], ["Si", 0.4991, 0.333, 0.5179], ["Si", 0.6663, 0.6667, 0.5179], ["Si", 0.8339, 1.0, 0.5184], ["Si", 0.6662, 0.1665, 0.5184], ["Si", 0.8329, 0.4997, 0.5176], ["Si", 0.0002, 0.8338, 0.5182], ["Si", 0.9997, 0.3327, 0.5183], ["C", 0.1667, 0.5, 0.5051], ["C", 0.3333, 0.8333, 0.5051], ["C", 0.1667, 1.0, 0.5051], ["C", 0.3333, 0.3333, 0.5051], ["C", 0.5, 0.6667, 0.5051], ["C", 0.5, 0.1667, 0.5051], ["C", 0.6667, 0.5, 0.5051], ["C", 0.8333, 0.8333, 0.5051], ["C", 0.6667, 1.0, 0.5051], ["C", 0.8333, 0.3333, 0.5051], ["C", 0.0, 0.6667, 0.5051], ["C", 0.0, 0.1667, 0.5051], ["Si", 0.1667, 0.5, 0.4656], ["Si", 0.3333, 0.8333, 0.4656], ["Si", 0.1667, 1.0, 0.4656], ["Si", 0.3333, 0.3333, 0.4656], ["Si", 0.5, 0.6667, 0.4656], ["Si", 0.5, 0.1667, 0.4656], ["Si", 0.6667, 0.5, 0.4656], ["Si", 0.8333, 0.8333, 0.4656], ["Si", 0.6667, 1.0, 0.4656], ["Si", 0.8333, 0.3333, 0.4656], ["Si", 0.0, 0.6667, 0.4656], ["Si", 0.0, 0.1667, 0.4656], ["C", 0.1667, 0.6667, 0.4525], ["C", 0.3333, 0.0, 0.4525], ["C", 0.1667, 0.1667, 0.4525], ["C", 0.3333, 0.5, 0.4525], ["C", 0.5, 0.8333, 0.4525], ["C", 0.5, 0.3333, 0.4525], ["C", 0.6667, 0.6667, 0.4525], ["C", 0.8333, 0.0, 0.4525], ["C", 0.6667, 0.1667, 0.4525], ["C", 0.8333, 0.5, 0.4525], ["C", 0.0, 0.8333, 0.4525], ["C", 0.0, 0.3333, 0.4525], ["Si", 0.1667, 0.6667, 0.4132], ["Si", 0.3333, 0.0, 0.4132], ["Si", 0.1667, 0.1667, 0.4132], ["Si", 0.3333, 0.5, 0.4132], ["Si", 0.5, 0.8333, 0.4132], ["Si", 0.5, 0.3333, 0.4132], ["Si", 0.6667, 0.6667, 0.4132], ["Si", 0.8333, 0.0, 0.4132], ["Si", 0.6667, 0.1667, 0.4132], ["Si", 0.8333, 0.5, 0.4132], ["Si", 0.0, 0.8333, 0.4132], ["Si", 0.0, 0.3333, 0.4132], ["C", 1.0, 0.5, 0.4002], ["C", 0.1667, 0.8333, 0.4002], ["C", 0.0, 0.0, 0.4002], ["C", 0.1667, 0.3333, 0.4002], ["C", 0.3333, 0.6667, 0.4002], ["C", 0.3333, 0.1667, 0.4002], ["C", 0.5, 0.5, 0.4002], ["C", 0.6667, 0.8333, 0.4002], ["C", 0.5, 1.0, 0.4002], ["C", 0.6667, 0.3333, 0.4002], ["C", 0.8333, 0.6667, 0.4002], ["C", 0.8333, 0.1667, 0.4002], ["Si", 1.0, 0.5, 0.3608], ["Si", 0.1667, 0.8333, 0.3608], ["Si", 0.0, 0.0, 0.3608], ["Si", 0.1667, 0.3333, 0.3608], ["Si", 0.3333, 0.6667, 0.3608], ["Si", 0.3333, 0.1667, 0.3608], ["Si", 0.5, 0.5, 0.3608], ["Si", 0.6667, 0.8333, 0.3608], ["Si", 0.5, 1.0, 0.3608], ["Si", 0.6667, 0.3333, 0.3608], ["Si", 0.8333, 0.6667, 0.3608], ["Si", 0.8333, 0.1667, 0.3608], ["C", 0.1667, 0.6667, 0.3477], ["C", 0.3333, 0.0, 0.3477], ["C", 0.1667, 0.1667, 0.3477], ["C", 0.3333, 0.5, 0.3477], ["C", 0.5, 0.8333, 0.3477], ["C", 0.5, 0.3333, 0.3477], ["C", 0.6667, 0.6667, 0.3477], ["C", 0.8333, 0.0, 0.3477], ["C", 0.6667, 0.1667, 0.3477], ["C", 0.8333, 0.5, 0.3477], ["C", 0.0, 0.8333, 0.3477], ["C", 0.0, 0.3333, 0.3477], ["H", 0.1667, 0.6667, 0.3254], ["H", 0.3333, 0.0, 0.3254], ["H", 0.1667, 0.1667, 0.3254], ["H", 0.3333, 0.5, 0.3254], ["H", 0.5, 0.8333, 0.3254], ["H", 0.5, 0.3333, 0.3254], ["H", 0.6667, 0.6667, 0.3254], ["H", 0.8333, 0.0, 0.3254], ["H", 0.6667, 0.1667, 0.3254], ["H", 0.8333, 0.5, 0.3254], ["H", 0.0, 0.8333, 0.3254], ["H", 0.0, 0.3333, 0.3254], ["Si", 0.0049, 0.5075, 0.9996], ["Si", 0.1665, 0.8388, 0.0009], ["Si", 0.9986, 0.0013, 0.9998], ["Si", 0.1653, 0.3356, 0.0], ["Si", 0.336, 0.6697, 0.0008], ["Si", 0.3328, 0.1671, 0.9998], ["Si", 0.4994, 0.5016, 0.9998], ["Si", 0.6688, 0.8371, 0.9993], ["Si", 0.501, 0.0007, 0.9992], ["Si", 0.6677, 0.3366, 0.9989], ["Si", 0.834, 0.6688, 0.9996], ["Si", 0.8327, 0.1707, 0.9993], ["C", 0.1695, 0.672, 0.0133], ["C", 0.3352, 0.0028, 0.0131], ["C", 0.1665, 0.1686, 0.0127], ["C", 0.3333, 0.5008, 0.0131], ["C", 0.5026, 0.8359, 0.0131], ["C", 0.5004, 0.3353, 0.0124], ["C", 0.6665, 0.6682, 0.0125], ["C", 0.8335, 0.0041, 0.0126], ["C", 0.6665, 0.1696, 0.0123], ["C", 0.8348, 0.5023, 0.0124], ["C", 0.9987, 0.8353, 0.0134], ["C", 0.9999, 0.3371, 0.0126], ["Si", 0.167, 0.6675, 0.0525], ["Si", 0.3339, 0.0006, 0.0523], ["Si", 0.1666, 0.1669, 0.0522], ["Si", 0.3335, 0.5, 0.0524], ["Si", 0.5007, 0.834, 0.0523], ["Si", 0.5002, 0.3337, 0.0521], ["Si", 0.6665, 0.6669, 0.0521], ["Si", 0.8332, 0.0007, 0.0521], ["Si", 0.6667, 0.1673, 0.052], ["Si", 0.8335, 0.5002, 0.052], ["Si", 0.9995, 0.8335, 0.0525], ["Si", 0.9997, 0.3338, 0.0521], ["C", 0.1667, 0.5, 0.0654], ["C", 0.3333, 0.8333, 0.0654], ["C", 0.1667, 1.0, 0.0654], ["C", 0.3333, 0.3333, 0.0654], ["C", 0.5, 0.6667, 0.0654], ["C", 0.5, 0.1667, 0.0654], ["C", 0.6667, 0.5, 0.0654], ["C", 0.8333, 0.8333, 0.0654], ["C", 0.6667, 1.0, 0.0654], ["C", 0.8333, 0.3333, 0.0654], ["C", 0.0, 0.6667, 0.0654], ["C", 0.0, 0.1667, 0.0654], ["Si", 0.1667, 0.5, 0.1048], ["Si", 0.3333, 0.8333, 0.1048], ["Si", 0.1667, 1.0, 0.1048], ["Si", 0.3333, 0.3333, 0.1048], ["Si", 0.5, 0.6667, 0.1048], ["Si", 0.5, 0.1667, 0.1048], ["Si", 0.6667, 0.5, 0.1048], ["Si", 0.8333, 0.8333, 0.1048], ["Si", 0.6667, 1.0, 0.1048], ["Si", 0.8333, 0.3333, 0.1048], ["Si", 0.0, 0.6667, 0.1048], ["Si", 0.0, 0.1667, 0.1048], ["C", 0.1667, 0.6667, 0.118], ["C", 0.3333, 0.0, 0.118], ["C", 0.1667, 0.1667, 0.118], ["C", 0.3333, 0.5, 0.118], ["C", 0.5, 0.8333, 0.118], ["C", 0.5, 0.3333, 0.118], ["C", 0.6667, 0.6667, 0.118], ["C", 0.8333, 0.0, 0.118], ["C", 0.6667, 0.1667, 0.118], ["C", 0.8333, 0.5, 0.118], ["C", 0.0, 0.8333, 0.118], ["C", 0.0, 0.3333, 0.118], ["Si", 0.1667, 0.6667, 0.1573], ["Si", 0.3333, 0.0, 0.1573], ["Si", 0.1667, 0.1667, 0.1573], ["Si", 0.3333, 0.5, 0.1573], ["Si", 0.5, 0.8333, 0.1573], ["Si", 0.5, 0.3333, 0.1573], ["Si", 0.6667, 0.6667, 0.1573], ["Si", 0.8333, 0.0, 0.1573], ["Si", 0.6667, 0.1667, 0.1573], ["Si", 0.8333, 0.5, 0.1573], ["Si", 0.0, 0.8333, 0.1573], ["Si", 0.0, 0.3333, 0.1573], ["C", 1.0, 0.5, 0.1702], ["C", 0.1667, 0.8333, 0.1702], ["C", 0.0, 0.0, 0.1702], ["C", 0.1667, 0.3333, 0.1702], ["C", 0.3333, 0.6667, 0.1702], ["C", 0.3333, 0.1667, 0.1702], ["C", 0.5, 0.5, 0.1702], ["C", 0.6667, 0.8333, 0.1702], ["C", 0.5, 1.0, 0.1702], ["C", 0.6667, 0.3333, 0.1702], ["C", 0.8333, 0.6667, 0.1702], ["C", 0.8333, 0.1667, 0.1702], ["Si", 1.0, 0.5, 0.2097], ["Si", 0.1667, 0.8333, 0.2097], ["Si", 0.0, 0.0, 0.2097], ["Si", 0.1667, 0.3333, 0.2097], ["Si", 0.3333, 0.6667, 0.2097], ["Si", 0.3333, 0.1667, 0.2097], ["Si", 0.5, 0.5, 0.2097], ["Si", 0.6667, 0.8333, 0.2097], ["Si", 0.5, 1.0, 0.2097], ["Si", 0.6667, 0.3333, 0.2097], ["Si", 0.8333, 0.6667, 0.2097], ["Si", 0.8333, 0.1667, 0.2097], ["C", 0.1667, 0.6667, 0.2228], ["C", 0.3333, 0.0, 0.2228], ["C", 0.1667, 0.1667, 0.2228], ["C", 0.3333, 0.5, 0.2228], ["C", 0.5, 0.8333, 0.2228], ["C", 0.5, 0.3333, 0.2228], ["C", 0.6667, 0.6667, 0.2228], ["C", 0.8333, 0.0, 0.2228], ["C", 0.6667, 0.1667, 0.2228], ["C", 0.8333, 0.5, 0.2228], ["C", 0.0, 0.8333, 0.2228], ["C", 0.0, 0.3333, 0.2228], ["H", 0.1667, 0.6667, 0.2451], ["H", 0.3333, 0.0, 0.2451], ["H", 0.1667, 0.1667, 0.2451], ["H", 0.3333, 0.5, 0.2451], ["H", 0.5, 0.8333, 0.2451], ["H", 0.5, 0.3333, 0.2451], ["H", 0.6667, 0.6667, 0.2451], ["H", 0.8333, 0.0, 0.2451], ["H", 0.6667, 0.1667, 0.2451], ["H", 0.8333, 0.5, 0.2451], ["H", 0.0, 0.8333, 0.2451], ["H", 0.0, 0.3333, 0.2451], ["Zn", 0.9091, 0.877, 0.6805], ["O", 0.1693, 0.3507, 0.6063], ["Zn", 0.8451, 0.0137, 0.9432], ["O", 0.1349, 0.6283, 0.7077], ["O", 0.8695, 0.584, 0.8622], ["Zn", 0.7936, 0.2568, 0.8374], ["O", 0.0011, 0.1261, 0.9136], ["O", 0.34, 0.6694, 0.9668], ["Zn", 0.7792, 0.7539, 0.7414], ["O", 0.3257, 0.5048, 0.8629], ["Zn", 0.9609, 0.486, 0.8822], ["Zn", 0.0383, 0.7218, 0.8417], ["O", 0.89, 0.6886, 0.762], ["Zn", 0.5055, 0.6773, 0.947], ["Zn", 0.182, 0.8453, 0.8912], ["Zn", 0.2339, 0.0691, 0.8314], ["Zn", 0.4952, 0.0637, 0.8749], ["O", 0.2198, 0.3626, 0.7122], ["O", 0.4218, 0.3133, 0.654], ["O", 0.3996, 0.7531, 0.8055], ["O", 0.8242, 0.1579, 0.6049], ["O", 0.3575, 0.3381, 0.7576], ["Zn", 0.3287, 0.6806, 0.8784], ["Zn", 0.4857, 0.1704, 0.6325], ["O", 0.5528, 0.0752, 0.7667], ["Zn", 0.6994, 0.2367, 0.9354], ["O", 0.489, 0.8726, 0.866], ["Zn", 0.1035, 0.4387, 0.7017], ["O", 0.9859, 0.2389, 0.7629], ["O", 0.663, 0.5656, 0.9076], ["Zn", 0.5776, 0.2027, 0.7973], ["O", 0.1498, 0.4103, 0.8135], ["Zn", 0.8321, 0.8377, 0.6285], ["O", 0.7294, 0.8565, 0.7677], ["O", 0.6207, 0.3826, 0.7728], ["Zn", 0.9933, 0.8347, 0.946], ["Zn", 0.3738, 0.0207, 0.7508], ["O", 0.7355, 0.7691, 0.7037], ["O", 0.1286, 0.143, 0.8566], ["O", 0.6579, 0.3434, 0.6042], ["Zn", 0.3346, 0.7541, 0.7193], ["O", 0.0563, 0.0188, 0.7507], ["O", 0.8348, 0.6691, 0.9654], ["O", 0.0378, 0.8097, 0.7075], ["O", 0.9975, 0.8216, 0.9059], ["O", 0.0489, 0.5491, 0.7708], ["O", 0.3271, 0.1613, 0.6047], ["O", 0.3647, 0.3273, 0.9098], ["Zn", 0.3983, 0.5077, 0.7335], ["O", 0.709, 0.0036, 0.9126], ["Zn", 0.0036, 0.6761, 0.6224], ["Zn", 0.5395, 0.7311, 0.7791], ["Zn", 0.1573, 0.2428, 0.751], ["O", 0.9977, 0.8075, 0.652], ["Zn", 0.1911, 0.6936, 0.9485], ["Zn", 0.6392, 0.885, 0.688], ["O", 0.5009, 0.0025, 0.9654], ["O", 0.7887, 0.0555, 0.7152], ["Ga", 0.8205, 0.686, 0.8867], ["O", 0.1435, 0.6663, 0.8707], ["Zn", 0.54, 0.3269, 0.7345], ["Zn", 0.6484, 0.0907, 0.7321], ["Zn", 0.0546, 0.8752, 0.7786], ["O", 0.8064, 0.9727, 0.6575], ["O", 0.5172, 0.4587, 0.7096], ["Zn", 0.8744, 0.1834, 0.8962], ["Zn", 0.5149, 0.927, 0.9265], ["Zn", 0.8589, 0.0404, 0.7525], ["O", 0.1398, 0.6497, 0.6497], ["Zn", 0.651, 0.5, 0.6245], ["O", 0.6685, 0.3459, 0.9645], ["O", 0.6742, 0.2187, 0.652], ["O", 0.1017, 0.875, 0.8171], ["Zn", 0.3036, 0.3119, 0.9462], ["Zn", 0.158, 0.5143, 0.6247], ["Zn", 0.1644, 0.9825, 0.6308], ["Zn", 0.6396, 0.8467, 0.8844], ["O", 0.4954, 0.5004, 0.9649], ["O", 0.8317, 0.6615, 0.6034], ["Ga", 0.0357, 0.6833, 0.6789], ["O", 0.5073, 0.8273, 0.653], ["O", 0.834, 0.1776, 0.9647], ["Zn", 0.3618, 0.0353, 0.9428], ["Zn", 0.0408, 0.6793, 0.739], ["O", 0.9896, 0.9917, 0.9659], ["Ga", 0.1319, 0.0061, 0.7164], ["O", 0.8289, 0.3459, 0.8019], ["O", 0.6715, 0.8403, 0.9651], ["O", 0.0062, 0.9879, 0.6064], ["O", 0.3353, 0.666, 0.6057], ["O", 0.2949, 0.0237, 0.8695], ["Zn", 0.3495, 0.5593, 0.8234], ["Zn", 0.6726, 0.5099, 0.9448], ["Zn", 0.671, 0.9974, 0.6305], ["O", 0.5256, 0.1251, 0.9136], ["Zn", 0.131, 0.3252, 0.8504], ["O", 0.3969, 0.2106, 0.8099], ["Zn", 0.9789, 0.0001, 0.8832], ["O", 0.6632, 0.6474, 0.648], ["O", 0.8368, 0.5304, 0.6807], ["Zn", 0.4976, 0.9186, 0.8267], ["O", 0.9801, 0.487, 0.6044], ["O", 0.9424, 0.3252, 0.6786], ["O", 0.4869, 0.9304, 0.7074], ["O", 0.4869, 0.5004, 0.6036], ["O", 0.0255, 0.5213, 0.9655], ["O", 0.8904, 0.3585, 0.9157], ["Zn", 0.464, 0.5133, 0.8929], ["Ga", 0.4577, 0.3803, 0.7905], ["Zn", 0.3418, 0.8356, 0.6367], ["O", 0.333, 0.1095, 0.7181], ["O", 0.6296, 0.2421, 0.7096], ["O", 0.7994, 0.833, 0.871], ["Zn", 0.813, 0.3129, 0.6227], ["O", 0.3316, 0.0009, 0.6538], ["O", 0.1614, 0.3368, 0.9656], ["O", 0.6711, 0.8345, 0.6041], ["Ga", 0.0089, 0.3767, 0.7881], ["O", 0.2113, 0.8423, 0.7593], ["Zn", 0.5158, 0.6826, 0.6295], ["O", 0.5009, 0.559, 0.8018], ["Zn", 0.3337, 0.3074, 0.6884], ["Zn", 0.0068, 0.3483, 0.9462], ["Zn", 0.2495, 0.6984, 0.7778], ["Zn", 0.9263, 0.1375, 0.6835], ["Zn", 0.2737, 0.1792, 0.8854], ["O", 0.1757, 0.8351, 0.6041], ["Zn", 0.3186, 0.3256, 0.6237], ["O", 0.3283, 0.1644, 0.9656], ["Zn", 0.6733, 0.58, 0.685], ["O", 0.0768, 0.0807, 0.6873], ["O", 0.4735, 0.6927, 0.9083], ["O", 0.9408, 0.3041, 0.863], ["Zn", 0.4399, 0.0649, 0.6884], ["Ga", 0.7719, 0.3325, 0.6828], ["O", 0.3805, 0.6623, 0.7493], ["O", 0.1628, 0.8458, 0.9667], ["O", 0.3014, 0.8399, 0.921], ["O", 0.5922, 0.1209, 0.8354], ["Zn", 0.8276, 0.5046, 0.7801], ["O", 0.5048, 0.0067, 0.6063]]}, "structure_after_r2scan": {"lattice_angstrom": [[9.228, 5.328, 0.0], [-9.228, 5.328, 0.0], [0.0, 0.0, 48.037]], "sites_fractional": [["Si", 0.9947, 0.4952, 0.5694], ["Si", 0.1689, 0.833, 0.5701], ["Si", 0.0017, 0.9972, 0.5725], ["Si", 0.1652, 0.3341, 0.5714], ["Si", 0.3345, 0.6667, 0.5711], ["Si", 0.3313, 0.1628, 0.5705], ["Si", 0.4963, 0.4994, 0.5694], ["Si", 0.668, 0.8326, 0.5703], ["Si", 0.5007, 0.9999, 0.5721], ["Si", 0.6626, 0.3329, 0.5696], ["Si", 0.8336, 0.6659, 0.5692], ["Si", 0.8311, 0.1612, 0.5711], ["C", 0.1652, 0.6634, 0.558], ["C", 0.3347, 0.9991, 0.5575], ["C", 0.1655, 0.1666, 0.5587], ["C", 0.3307, 0.4995, 0.5573], ["C", 0.5003, 0.8333, 0.5581], ["C", 0.4966, 0.3318, 0.5573], ["C", 0.6657, 0.665, 0.5572], ["C", 0.8353, 0.9982, 0.558], ["C", 0.6661, 0.1664, 0.558], ["C", 0.8309, 0.498, 0.5568], ["C", 0.0013, 0.8327, 0.5574], ["C", 0.9979, 0.3301, 0.558], ["Si", 0.1665, 0.666, 0.5183], ["Si", 0.3339, 0.9999, 0.5183], ["Si", 0.166, 0.1666, 0.5187], ["Si", 0.3326, 0.4999, 0.5181], ["Si", 0.4999, 0.8335, 0.5185], ["Si", 0.4991, 0.3327, 0.518], ["Si", 0.6664, 0.6666, 0.518], ["Si", 0.8341, 0.9997, 0.5185], ["Si", 0.6663, 0.1663, 0.5184], ["Si", 0.8329, 0.4995, 0.5177], ["Si", 0.0003, 0.8336, 0.5182], ["Si", 0.9997, 0.3324, 0.5183], ["C", 0.1667, 0.5, 0.5051], ["C", 0.3333, 0.8333, 0.5051], ["C", 0.1667, 1.0, 0.5051], ["C", 0.3333, 0.3333, 0.5051], ["C", 0.5, 0.6667, 0.5051], ["C", 0.5, 0.1667, 0.5051], ["C", 0.6667, 0.5, 0.5051], ["C", 0.8333, 0.8333, 0.5051], ["C", 0.6667, 1.0, 0.5051], ["C", 0.8333, 0.3333, 0.5051], ["C", 0.0, 0.6667, 0.5051], ["C", 0.0, 0.1667, 0.5051], ["Si", 0.1667, 0.5, 0.4656], ["Si", 0.3333, 0.8333, 0.4656], ["Si", 0.1667, 1.0, 0.4656], ["Si", 0.3333, 0.3333, 0.4656], ["Si", 0.5, 0.6667, 0.4656], ["Si", 0.5, 0.1667, 0.4656], ["Si", 0.6667, 0.5, 0.4656], ["Si", 0.8333, 0.8333, 0.4656], ["Si", 0.6667, 1.0, 0.4656], ["Si", 0.8333, 0.3333, 0.4656], ["Si", 0.0, 0.6667, 0.4656], ["Si", 0.0, 0.1667, 0.4656], ["C", 0.1667, 0.6667, 0.4525], ["C", 0.3333, 0.0, 0.4525], ["C", 0.1667, 0.1667, 0.4525], ["C", 0.3333, 0.5, 0.4525], ["C", 0.5, 0.8333, 0.4525], ["C", 0.5, 0.3333, 0.4525], ["C", 0.6667, 0.6667, 0.4525], ["C", 0.8333, 0.0, 0.4525], ["C", 0.6667, 0.1667, 0.4525], ["C", 0.8333, 0.5, 0.4525], ["C", 0.0, 0.8333, 0.4525], ["C", 0.0, 0.3333, 0.4525], ["Si", 0.1667, 0.6667, 0.4132], ["Si", 0.3333, 0.0, 0.4132], ["Si", 0.1667, 0.1667, 0.4132], ["Si", 0.3333, 0.5, 0.4132], ["Si", 0.5, 0.8333, 0.4132], ["Si", 0.5, 0.3333, 0.4132], ["Si", 0.6667, 0.6667, 0.4132], ["Si", 0.8333, 0.0, 0.4132], ["Si", 0.6667, 0.1667, 0.4132], ["Si", 0.8333, 0.5, 0.4132], ["Si", 0.0, 0.8333, 0.4132], ["Si", 0.0, 0.3333, 0.4132], ["C", 1.0, 0.5, 0.4002], ["C", 0.1667, 0.8333, 0.4002], ["C", 0.0, 0.0, 0.4002], ["C", 0.1667, 0.3333, 0.4002], ["C", 0.3333, 0.6667, 0.4002], ["C", 0.3333, 0.1667, 0.4002], ["C", 0.5, 0.5, 0.4002], ["C", 0.6667, 0.8333, 0.4002], ["C", 0.5, 1.0, 0.4002], ["C", 0.6667, 0.3333, 0.4002], ["C", 0.8333, 0.6667, 0.4002], ["C", 0.8333, 0.1667, 0.4002], ["Si", 1.0, 0.5, 0.3608], ["Si", 0.1667, 0.8333, 0.3608], ["Si", 0.0, 0.0, 0.3608], ["Si", 0.1667, 0.3333, 0.3608], ["Si", 0.3333, 0.6667, 0.3608], ["Si", 0.3333, 0.1667, 0.3608], ["Si", 0.5, 0.5, 0.3608], ["Si", 0.6667, 0.8333, 0.3608], ["Si", 0.5, 1.0, 0.3608], ["Si", 0.6667, 0.3333, 0.3608], ["Si", 0.8333, 0.6667, 0.3608], ["Si", 0.8333, 0.1667, 0.3608], ["C", 0.1667, 0.6667, 0.3477], ["C", 0.3333, 0.0, 0.3477], ["C", 0.1667, 0.1667, 0.3477], ["C", 0.3333, 0.5, 0.3477], ["C", 0.5, 0.8333, 0.3477], ["C", 0.5, 0.3333, 0.3477], ["C", 0.6667, 0.6667, 0.3477], ["C", 0.8333, 0.0, 0.3477], ["C", 0.6667, 0.1667, 0.3477], ["C", 0.8333, 0.5, 0.3477], ["C", 0.0, 0.8333, 0.3477], ["C", 0.0, 0.3333, 0.3477], ["H", 0.1667, 0.6667, 0.3254], ["H", 0.3333, 0.0, 0.3254], ["H", 0.1667, 0.1667, 0.3254], ["H", 0.3333, 0.5, 0.3254], ["H", 0.5, 0.8333, 0.3254], ["H", 0.5, 0.3333, 0.3254], ["H", 0.6667, 0.6667, 0.3254], ["H", 0.8333, 0.0, 0.3254], ["H", 0.6667, 0.1667, 0.3254], ["H", 0.8333, 0.5, 0.3254], ["H", 0.0, 0.8333, 0.3254], ["H", 0.0, 0.3333, 0.3254], ["Si", 0.0042, 0.5066, 0.9998], ["Si", 0.1663, 0.8372, 0.0009], ["Si", 0.9986, 0.9993, 0.9995], ["Si", 0.1659, 0.3339, 0.0001], ["Si", 0.3352, 0.6673, 0.001], ["Si", 0.3333, 0.1649, 1.0], ["Si", 0.4993, 0.4992, 0.0002], ["Si", 0.6671, 0.8339, 0.9998], ["Si", 0.5008, 0.9986, 0.9995], ["Si", 0.6679, 0.3343, 0.9991], ["Si", 0.833, 0.6669, 0.9998], ["Si", 0.8323, 0.1679, 0.9995], ["C", 0.1691, 0.6706, 0.0133], ["C", 0.3351, 0.0009, 0.0131], ["C", 0.1664, 0.1666, 0.0125], ["C", 0.3332, 0.4991, 0.0132], ["C", 0.5016, 0.8339, 0.0133], ["C", 0.5006, 0.3333, 0.0125], ["C", 0.666, 0.6663, 0.0128], ["C", 0.8335, 0.0018, 0.0125], ["C", 0.6665, 0.1674, 0.0124], ["C", 0.8344, 0.5008, 0.0125], ["C", 0.9986, 0.8339, 0.0133], ["C", 0.9997, 0.3356, 0.0124], ["Si", 0.167, 0.6674, 0.0525], ["Si", 0.3338, 0.0001, 0.0523], ["Si", 0.1665, 0.1665, 0.0521], ["Si", 0.3334, 0.4996, 0.0525], ["Si", 0.5004, 0.8336, 0.0524], ["Si", 0.5002, 0.3333, 0.0521], ["Si", 0.6664, 0.6665, 0.0522], ["Si", 0.8332, 0.0003, 0.0521], ["Si", 0.6666, 0.1669, 0.052], ["Si", 0.8335, 0.5, 0.0521], ["Si", 0.9994, 0.8333, 0.0524], ["Si", 0.9997, 0.3336, 0.0521], ["C", 0.1667, 0.5, 0.0654], ["C", 0.3333, 0.8333, 0.0654], ["C", 0.1667, 1.0, 0.0654], ["C", 0.3333, 0.3333, 0.0654], ["C", 0.5, 0.6667, 0.0654], ["C", 0.5, 0.1667, 0.0654], ["C", 0.6667, 0.5, 0.0654], ["C", 0.8333, 0.8333, 0.0654], ["C", 0.6667, 1.0, 0.0654], ["C", 0.8333, 0.3333, 0.0654], ["C", 0.0, 0.6667, 0.0654], ["C", 0.0, 0.1667, 0.0654], ["Si", 0.1667, 0.5, 0.1048], ["Si", 0.3333, 0.8333, 0.1048], ["Si", 0.1667, 1.0, 0.1048], ["Si", 0.3333, 0.3333, 0.1048], ["Si", 0.5, 0.6667, 0.1048], ["Si", 0.5, 0.1667, 0.1048], ["Si", 0.6667, 0.5, 0.1048], ["Si", 0.8333, 0.8333, 0.1048], ["Si", 0.6667, 1.0, 0.1048], ["Si", 0.8333, 0.3333, 0.1048], ["Si", 0.0, 0.6667, 0.1048], ["Si", 0.0, 0.1667, 0.1048], ["C", 0.1667, 0.6667, 0.118], ["C", 0.3333, 0.0, 0.118], ["C", 0.1667, 0.1667, 0.118], ["C", 0.3333, 0.5, 0.118], ["C", 0.5, 0.8333, 0.118], ["C", 0.5, 0.3333, 0.118], ["C", 0.6667, 0.6667, 0.118], ["C", 0.8333, 0.0, 0.118], ["C", 0.6667, 0.1667, 0.118], ["C", 0.8333, 0.5, 0.118], ["C", 0.0, 0.8333, 0.118], ["C", 0.0, 0.3333, 0.118], ["Si", 0.1667, 0.6667, 0.1573], ["Si", 0.3333, 0.0, 0.1573], ["Si", 0.1667, 0.1667, 0.1573], ["Si", 0.3333, 0.5, 0.1573], ["Si", 0.5, 0.8333, 0.1573], ["Si", 0.5, 0.3333, 0.1573], ["Si", 0.6667, 0.6667, 0.1573], ["Si", 0.8333, 0.0, 0.1573], ["Si", 0.6667, 0.1667, 0.1573], ["Si", 0.8333, 0.5, 0.1573], ["Si", 0.0, 0.8333, 0.1573], ["Si", 0.0, 0.3333, 0.1573], ["C", 1.0, 0.5, 0.1702], ["C", 0.1667, 0.8333, 0.1702], ["C", 0.0, 0.0, 0.1702], ["C", 0.1667, 0.3333, 0.1702], ["C", 0.3333, 0.6667, 0.1702], ["C", 0.3333, 0.1667, 0.1702], ["C", 0.5, 0.5, 0.1702], ["C", 0.6667, 0.8333, 0.1702], ["C", 0.5, 1.0, 0.1702], ["C", 0.6667, 0.3333, 0.1702], ["C", 0.8333, 0.6667, 0.1702], ["C", 0.8333, 0.1667, 0.1702], ["Si", 1.0, 0.5, 0.2097], ["Si", 0.1667, 0.8333, 0.2097], ["Si", 0.0, 0.0, 0.2097], ["Si", 0.1667, 0.3333, 0.2097], ["Si", 0.3333, 0.6667, 0.2097], ["Si", 0.3333, 0.1667, 0.2097], ["Si", 0.5, 0.5, 0.2097], ["Si", 0.6667, 0.8333, 0.2097], ["Si", 0.5, 1.0, 0.2097], ["Si", 0.6667, 0.3333, 0.2097], ["Si", 0.8333, 0.6667, 0.2097], ["Si", 0.8333, 0.1667, 0.2097], ["C", 0.1667, 0.6667, 0.2228], ["C", 0.3333, 0.0, 0.2228], ["C", 0.1667, 0.1667, 0.2228], ["C", 0.3333, 0.5, 0.2228], ["C", 0.5, 0.8333, 0.2228], ["C", 0.5, 0.3333, 0.2228], ["C", 0.6667, 0.6667, 0.2228], ["C", 0.8333, 0.0, 0.2228], ["C", 0.6667, 0.1667, 0.2228], ["C", 0.8333, 0.5, 0.2228], ["C", 0.0, 0.8333, 0.2228], ["C", 0.0, 0.3333, 0.2228], ["H", 0.1667, 0.6667, 0.2451], ["H", 0.3333, 0.0, 0.2451], ["H", 0.1667, 0.1667, 0.2451], ["H", 0.3333, 0.5, 0.2451], ["H", 0.5, 0.8333, 0.2451], ["H", 0.5, 0.3333, 0.2451], ["H", 0.6667, 0.6667, 0.2451], ["H", 0.8333, 0.0, 0.2451], ["H", 0.6667, 0.1667, 0.2451], ["H", 0.8333, 0.5, 0.2451], ["H", 0.0, 0.8333, 0.2451], ["H", 0.0, 0.3333, 0.2451], ["Zn", 0.913, 0.8659, 0.6811], ["O", 0.1696, 0.3479, 0.6064], ["Zn", 0.8386, 0.9985, 0.9446], ["O", 0.1421, 0.6202, 0.7078], ["O", 0.8695, 0.5617, 0.8618], ["Zn", 0.7931, 0.2487, 0.8388], ["O", 0.0152, 0.0907, 0.9054], ["O", 0.3372, 0.6641, 0.9669], ["Zn", 0.7871, 0.7394, 0.7414], ["O", 0.3265, 0.492, 0.8629], ["Zn", 0.9652, 0.4706, 0.8828], ["Zn", 0.041, 0.703, 0.8425], ["O", 0.8961, 0.673, 0.7625], ["Zn", 0.5006, 0.6699, 0.9476], ["Zn", 0.1798, 0.8323, 0.8922], ["Zn", 0.2442, 0.058, 0.8325], ["Zn", 0.486, 0.055, 0.8758], ["O", 0.2167, 0.3487, 0.7137], ["O", 0.4135, 0.3032, 0.6543], ["O", 0.4078, 0.7417, 0.8061], ["O", 0.8258, 0.1548, 0.6051], ["O", 0.3576, 0.3206, 0.7581], ["Zn", 0.331, 0.6685, 0.8799], ["Zn", 0.4869, 0.1655, 0.6323], ["O", 0.563, 0.0576, 0.7673], ["Zn", 0.7064, 0.2326, 0.9365], ["O", 0.4895, 0.8644, 0.8678], ["Zn", 0.1027, 0.4278, 0.7033], ["O", 0.9859, 0.2163, 0.7657], ["O", 0.6585, 0.5412, 0.907], ["Zn", 0.5839, 0.1869, 0.7972], ["O", 0.1557, 0.4118, 0.8132], ["Zn", 0.8361, 0.8357, 0.6284], ["O", 0.7366, 0.8363, 0.769], ["O", 0.622, 0.3642, 0.7719], ["Zn", 0.9925, 0.8285, 0.9457], ["Zn", 0.3814, 0.9982, 0.7522], ["O", 0.7386, 0.7545, 0.7041], ["O", 0.1197, 0.1276, 0.8509], ["O", 0.6577, 0.3403, 0.6044], ["Zn", 0.3419, 0.739, 0.7198], ["O", 0.0618, 0.0016, 0.752], ["O", 0.8318, 0.6666, 0.9656], ["O", 0.041, 0.7974, 0.7081], ["O", 0.9883, 0.7843, 0.9067], ["O", 0.0516, 0.5297, 0.7694], ["O", 0.3289, 0.1581, 0.6048], ["O", 0.3507, 0.3083, 0.9097], ["Zn", 0.3991, 0.4901, 0.7341], ["O", 0.7191, 0.9904, 0.9131], ["Zn", 0.0064, 0.6728, 0.6224], ["Zn", 0.5455, 0.7162, 0.7797], ["Zn", 0.1571, 0.2244, 0.7526], ["O", 0.0025, 0.8019, 0.6524], ["Zn", 0.1923, 0.6935, 0.9488], ["Zn", 0.6444, 0.8731, 0.6879], ["O", 0.5015, 0.9982, 0.9655], ["O", 0.7965, 0.0399, 0.7168], ["Ga", 0.8177, 0.6617, 0.8866], ["O", 0.1459, 0.6526, 0.872], ["Zn", 0.5334, 0.3044, 0.7338], ["Zn", 0.6558, 0.0787, 0.732], ["Zn", 0.061, 0.8583, 0.78], ["O", 0.8134, 0.9652, 0.6586], ["O", 0.5139, 0.44, 0.7095], ["Zn", 0.8919, 0.1708, 0.8972], ["Zn", 0.5248, 0.9294, 0.9272], ["Zn", 0.8609, 0.0205, 0.7542], ["O", 0.1425, 0.6432, 0.6497], ["Zn", 0.655, 0.5003, 0.6236], ["O", 0.6702, 0.3412, 0.9647], ["O", 0.6775, 0.2122, 0.6515], ["O", 0.1078, 0.8591, 0.8186], ["Zn", 0.3122, 0.3128, 0.9471], ["Zn", 0.1593, 0.5102, 0.6243], ["Zn", 0.1682, 0.9788, 0.6306], ["Zn", 0.6376, 0.8284, 0.8858], ["O", 0.4956, 0.4959, 0.9651], ["O", 0.8344, 0.6614, 0.6035], ["Ga", 0.0391, 0.6737, 0.6789], ["O", 0.5135, 0.825, 0.6528], ["O", 0.8347, 0.1716, 0.9646], ["Zn", 0.3656, 0.0341, 0.9428], ["Zn", 0.0483, 0.6669, 0.7393], ["O", 0.9891, 0.9887, 0.9653], ["Ga", 0.1392, 0.9923, 0.7177], ["O", 0.8314, 0.3349, 0.8027], ["O", 0.667, 0.8336, 0.9655], ["O", 0.0086, 0.9866, 0.6065], ["O", 0.3369, 0.6653, 0.6057], ["O", 0.2852, 0.0174, 0.8722], ["Zn", 0.3596, 0.5494, 0.824], ["Zn", 0.6732, 0.5053, 0.9454], ["Zn", 0.6763, 0.9958, 0.6307], ["O", 0.5356, 0.1202, 0.914], ["Zn", 0.1338, 0.3169, 0.8488], ["O", 0.4031, 0.1932, 0.8097], ["Zn", 0.957, 0.9743, 0.8714], ["O", 0.6637, 0.64, 0.6486], ["O", 0.8399, 0.5199, 0.681], ["Zn", 0.5002, 0.9049, 0.8284], ["O", 0.9809, 0.4853, 0.6045], ["O", 0.9425, 0.311, 0.6805], ["O", 0.4931, 0.916, 0.7079], ["O", 0.4881, 0.4982, 0.6038], ["O", 0.0232, 0.5216, 0.9655], ["O", 0.8981, 0.3415, 0.9158], ["Zn", 0.4616, 0.4915, 0.8926], ["Ga", 0.4621, 0.363, 0.7905], ["Zn", 0.3476, 0.8325, 0.6352], ["O", 0.3399, 0.0882, 0.7201], ["O", 0.6329, 0.2265, 0.7096], ["O", 0.7834, 0.7982, 0.8688], ["Zn", 0.8132, 0.3105, 0.6219], ["O", 0.3367, 0.9947, 0.654], ["O", 0.1632, 0.3337, 0.9655], ["O", 0.6741, 0.8325, 0.6044], ["Ga", 0.0092, 0.3622, 0.7884], ["O", 0.2167, 0.8232, 0.761], ["Zn", 0.5192, 0.679, 0.6291], ["O", 0.5052, 0.5415, 0.802], ["Zn", 0.3207, 0.29, 0.6882], ["Zn", 0.0096, 0.3504, 0.9482], ["Zn", 0.2526, 0.6754, 0.7787], ["Zn", 0.9332, 0.1265, 0.6852], ["Zn", 0.2166, 0.1513, 0.889], ["O", 0.1768, 0.832, 0.6042], ["Zn", 0.3191, 0.3217, 0.6232], ["O", 0.3301, 0.1606, 0.9657], ["Zn", 0.6699, 0.5652, 0.685], ["O", 0.0873, 0.0729, 0.689], ["O", 0.4739, 0.6738, 0.9085], ["O", 0.944, 0.2897, 0.8631], ["Zn", 0.4427, 0.0483, 0.6886], ["Ga", 0.774, 0.3216, 0.6828], ["O", 0.3861, 0.6471, 0.7499], ["O", 0.1627, 0.8438, 0.9666], ["O", 0.3088, 0.8378, 0.9214], ["O", 0.5932, 0.1086, 0.8364], ["Zn", 0.8283, 0.4877, 0.7796], ["O", 0.505, 0.0033, 0.6063]]}, "definitions": "The barrier for holes is the channel's valence edge less the insulator's, and that for electrons is the insulator's conduction edge less the channel's. By our own rule, the glass's valence edge passes over one filled level for every 20 anions, which in oxides usually puts it 0.2 to 0.7 eV under the highest, and with nitrogen can put it further. Its conduction edge passes over up to as many empty levels that are spread over fewer than ten atoms.", "run_times": ["r²SCAN and HSE06 on the channel's crystal (8 atoms): 8 s on 16 vCPUs (Intel Xeon).", "melt, quench and vibrations of the glass with PET-MAD, 6 runs (131 atoms): 1,532 to 5,170 s each on 4 vCPUs (AMD EPYC, Intel Xeon).", "r²SCAN relaxation of the glass in the DFT code, 6 runs (131 atoms): 187 to 1,003 s each on 16 vCPUs (AMD EPYC, Intel Xeon).", "levels of the glass in the DFT code, once with HSE06 and twice with dielectric-dependent PBE0, 6 runs (131 atoms): 828 to 1,138 s each on 16 vCPUs (Intel Xeon).", "melt and quench of the insulator on the channel with PET-MAD, 10 runs (309 atoms): 700 to 1,623 s each on 16 vCPUs (AMD EPYC, Intel Xeon).", "r²SCAN relaxation of the stack in the DFT code, 10 runs (405 atoms): 390 to 910 s each on 16 vCPUs (AMD EPYC, Intel Xeon)."]}